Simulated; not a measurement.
{"formula": "Rh5Pd", "space_group": "Cmmm", "property": "plasma frequency and Fermi velocity", "method": {"name": "r²SCAN", "program": "The DFT code and BoltzTraP2 26.3.1", "known_error": "In our tests on 28 metals, its plasma frequencies missed the measured ones by 13% in the median and were mostly too high, most of all in the magnets Fe and FeSn, at 1.7 and 2.6 times the measured."}, "notes": ["BoltzTraP2 interpolated the bands from 7298 irreducible k-points. The sums over the Fermi surface are at 300 K, without spin–orbit coupling. The plasma frequency is Drude's, unscreened. All electrons are taken to have one mean free path λ, which isn't calculated. Correlations that make electrons heavier are left out."], "values": {"plasma_frequency_eV": 7.26, "rms_fermi_velocity_1e5_m_per_s": 4.41, "resistivity_times_mean_free_path_1e-16_ohm_m2": 4.42, "lowest_plasma_frequency_eV": 6.73, "highest_plasma_frequency_eV": 7.66, "resistivity_times_mean_free_path_along_best_axis_1e-16_ohm_m2": 4.03, "resistivity_times_mean_free_path_along_worst_axis_1e-16_ohm_m2": 5.13}, "structure": {"cell": {"a": 3.814, "b": 11.47, "c": 3.817}, "sites": [["Rh", "2a", 0, 0, 0], ["Rh", "4i", 0, 0.3314, 0], ["Rh", "4j", 0, 0.1704, 0.5], ["Pd", "2c", 0.5, 0, 0.5]], "relaxed_in": "r²SCAN", "starting_structure": "a calculated one from the Alexandria database"}, "ground_state": {"method": "r²SCAN", "program": "dft", "energy_above_hull_meV_per_atom": 57, "magnetic_order": "none"}, "notes_on_the_results": {"notes": ["The plasma frequency is 7.66 eV along c, 7.36 along a and 6.73 along b, with a root mean square of 7.26. On their own k-mesh, these sums have 1.44 states per eV and atom at the Fermi level.", "The resistivity times λ is 4.03 × 10⁻¹⁶ Ω m² along c, 4.23 along a and 5.13 along b, with a harmonic mean of 4.42."]}, "run_times": {"this_property": ["r²SCAN single point with band energies, 6 runs (6 atoms, 540 k-points): from 15 s (bands at 320 k-points) to 18 s (bands at 375 k-points) on 4 vCPUs (AMD EPYC), summing to 95 s.", "r²SCAN single point with band energies, 10 runs (6 atoms, 540 k-points): from 6 s (bands at 873 k-points) to 14 s (bands at 1,216 k-points) on 16 vCPUs, summing to 1.7 min.", "BoltzTraP2, band interpolation and Boltzmann transport, 4 runs (6 atoms, 10 bands): from 7 s (156 irreducible k-points) to 45 s (2,621 irreducible k-points) on 4 vCPUs (Intel Xeon), summing to 73 s.", "BoltzTraP2, band interpolation and Boltzmann transport (6 atoms, 10 bands, 7,298 irreducible k-points): 4.8 min on 32 vCPUs (AMD EPYC).", "Together these used 3.2 vCPU-hours."]}}